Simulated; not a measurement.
{"film": "amorphous In–Ga oxide (In:Ga = 2:1)", "defect": "one F in place of an O", "series": "F atoms in place of O in amorphous In–Ga oxide (In:Ga = 2:1), from site to site", "method": "Plane-wave PAW DFT in our DFT code, at the one k-point (¼, ¼, ¼) and at the film's own fixed lattice. r²SCAN found the structures, with the middle of a smooth cutoff at 330 eV in the searches and then at 540 eV. HSE06, DD-PBE0 and HISS are single points at those structures, at 510 eV. DD-PBE0 has 1/ε∞ = 0.259 of exact exchange, by the film's calculated ε∞, and HISS is a double range-separated hybrid. An even number of electrons was relaxed without spin, and then tested for a lower magnetic state in r²SCAN, but not in the hybrids. \"HSE06, relaxed\" is no single point, but has each structure converged again in HSE06. At each charge DFT relaxed starting structures about the site. Where a first round of those gave a form of the wanted sort, with an even number of electrons, a learned potential proposed more. The lowest form of that sort was taken, which needn't be the lowest in the cell. Where hops were searched, it then settled, step by step, into any lower minimum that it reaches with its charge kept, either over less than 0.2 eV or, if that minimum is no hop away, by a way no higher than its lowest hop. The film wasn't annealed about it. At +1 it's the ion F⁻ at the chosen O's site, or within 2.5 Å of it. At −1, r²SCAN searched for a form that traps two further electrons on metals, of which one lies within 4.2 Å of that site or of the ion. Where there is none, or the level (+1/−1) lies over the conduction edge, it's a shallow donor as far as this search shows, and any such trap is at most metastable. Its starts had the ion at or beside its site, so that form and level are for an ion that has had no time to diffuse away. Parting into a neutral vacancy and a distant ion is often lower, and is estimated apart, where both were calculated. That adds the vacancy's formation energy to that of the added ion that is its cell's lowest in r²SCAN, with no interaction or barrier. Charge 0 wasn't searched, since all three traps of one electron that we tested gave it to the band in a larger cell. A formation energy has the Fermi level at the same method's conduction edge, counts F from ½F₂ and O from ½O₂ at rest, and has Kumagai and Oba's correction for a charge's images. A level (q/q′) is the Fermi level at which those charges' lowest forms tie. Unless they say otherwise, levels are counted from the same method's conduction edge in the perfect cell, with its atoms at rest, so a positive one is in the band. The valence edge is that cell's highest filled level, and a level under it means that the holes would rather be in the band. Two charges' forms may lie at different places, and what is calculated from both then includes the energy of that move. The edges are from a 2×2×2 mesh through Γ. Electrons that spread over more than a quarter of the atoms are the band's, and give no value. Atoms' charges and spins, lengths and harmonic wavenumbers are r²SCAN's, the last with all but the defect's own atoms held. A free energy adds the ideal gases, those atoms' modes and an O₂'s spin states, less the chosen O's three modes for each O of the film that those atoms include or replace, and no other change in the film's vibrations or edges. To see whether the glass itself had relaxed, each of r²SCAN's forms was undone and relaxed, which can miss a gain. A form one hop away wasn't, and may include one. It's the end of a hop that was recorded, and others may end lower. In, Ga and Zn count as bonded to O, F or N within 2.65, 2.35 and 2.5 Å, and to Cl within 0.35 more. Two anions are bonded within 2.1 Å, or 2.3 with Cl. A metal's count of O leaves out an added O₂. Its bond to O is broken or made if it passes that length by 0.15 Å on both sides. Coordinates are in Å from the middle of the defect's anions, or from the O that has most of a lone hole, as are a form's distances to the chosen site and to other forms. The film's change leaves out any atom that is added or taken out, with its bonds.", "film's_making": "The film is modelled by 8 cubic, periodic and stoichiometric cells of 180 atoms, with no surface and no hydrogen of their own. A learned potential cooled each from a melt, at 10 K/ps from 1,900 to 700 K, at no pressure. r²SCAN relaxed the cells to zero pressure, though a cube keeps a shear stress of about 1 GPa, and aged them: it put a vacancy (neutral, and +2) or a proton at each O, or a hydride beside each metal atom, relaxed, undid that and relaxed again, and kept any form that was over 0.04 eV lower with no O–O or metal–metal bond. A wider search can still find lower ones. A sputtered or ALD film isn't made so, and its structure may differ.", "known_errors": "At 30 sites of ten such defects in three compositions, r²SCAN's search was repeated with up to twice the starts and other random shakes. Of their 55 forms, 51 kept their energy within 0.05 eV. The other four differed by 0.3 to 0.5 eV (20 to 35% of r²SCAN's mean gap), two each way, so a search can miss a lower form. The two that fell were among the five traps beside F or Cl, so the level (+1/−1) may well be too high, there by 0.15 eV. In cells four times as large, relaxed again in r²SCAN at the lower cutoff and with no new search, 55 formation energies moved by 0.13 eV, and 39 levels by 0.12 (root mean squares; both about 9% of that gap). Those of charged added O, of two holes and of two trapped electrons moved by up to 0.5. At the same structures, 16 r²SCAN levels differed in VASP by 0.04 eV, and 47 formation energies by 0.08 (root mean squares; 3 and 6% of that gap). From each method's conduction edge, 27 two-electron levels of added O, and of N, F or Cl in an O's place, lay on average 0.60 eV higher in r²SCAN than in the RPA with G₀W₀'s edge, and 0.42 higher in HSE06 (20 and 14% of G₀W₀'s gap). DD-PBE0's and HISS's differed from the RPA's by 2 and 4% of it (root mean squares).", "lab_check": "No energy or level of this defect in an amorphous film was compared with a measurement, so those and their trends with composition are unchecked. In crystals, the enthalpies of making ZnF₂ and GaF₃ from their metals' oxides and F₂, with O₂ given off, were compared with measured ones, at 298 K and with r²SCAN's harmonic modes. HSE06's were 2.5% off (0.05 eV for each F; a root mean square), within our bar of 0.2 eV, r²SCAN's and DD-PBE0's 3%, and HISS's 6%. In crystalline In₂O₃ and ZnO, r²SCAN's search found no form that traps further electrons. That agrees with measured films of In₂O₃ and (Mg,Zn)O, in which F is a shallow donor, though most of their F gives no carrier. HSE06's gap of amorphous InGaZnO₄ is 21% under measured ones, and DD-PBE0's and HISS's are 8 to 9% over.", "cell": {"atoms": "In48 Ga24 O108", "side_Å": 13.21, "film's_density_g/cm³": 6.44}, "site": "cell 7, site 137 (In4), an O that was chosen at random, apart from its cell's others", "that_O_in_the_perfect_film": {"its_metals_(and_how_many_O_each_has)": "In at 2.12 Å (5 O), In at 2.15 Å (6 O), In at 2.24 Å (6 O), In at 2.26 Å (6 O)", "Bader_charge_e": -1.28, "electron's_potential_energy_over_the_mean_at_O_eV": -0.06, "atoms_within_3.5_Å_of_it_xyz": "O 0.00 0.00 0.00; In -1.23 1.38 1.02; In 0.62 -1.23 -1.65; In 0.67 -1.45 1.56; In 1.59 1.59 -0.22; O 2.10 0.46 1.44; O 0.76 -2.78 -0.23; O -2.45 0.24 -1.55; O 2.55 0.10 -1.53; O 0.16 2.90 0.66; O -2.04 -2.22 0.25; O -2.32 -0.13 2.16; O 0.29 -0.13 -3.41; Ga -2.79 -1.55 -1.27; O -1.30 -2.23 -2.27"}, "cell's_gap_eV": {"r²SCAN": 1.38, "HSE06": 2.38, "DD-PBE0": 3.15, "HISS": 3.3, "HSE06, relaxed": 2.45}, "calculated_static_permittivity_in_the_correction": 14.8, "charges": [{"charge": "+1", "starting_structures": "26", "it_is": "a fluoride ion", "its_anions": [{"atom": "F", "its_metals_(and_how_many_O_each_has)": "In at 2.14 Å (5 O), In at 2.19 Å (5 O)", "Bader_charge_e": -0.78}], "from_the_chosen_site_Å": 2.75, "film's_change": {"furthest_move": "O by 2.98 Å", "move_over_0.5_Å": "6 O and 1 In", "bonds_broken": "3 In–O and 1 Ga–O", "bonds_made": "5 In–O and 2 Ga–O"}, "atoms_within_3.5_Å_xyz": "F 0.00 0.00 0.00; In -1.28 -1.57 0.66; In 1.82 -1.17 -0.32; O 0.29 -2.73 -0.05; O -1.01 -0.45 2.57; O 1.75 -0.22 -2.25; O 0.57 3.00 -0.35; Ga 0.65 1.46 2.64; O 3.10 0.54 -0.10; O 2.02 0.28 2.43; In 2.20 1.93 -1.34; O -1.08 -0.09 -3.12; In -2.57 1.06 1.89; O -3.21 -0.61 0.81; O -0.94 2.33 2.27", "its_own_atoms'_wavenumbers_cm⁻¹": [354, 306, 162], "formation_energy_eV": {"r²SCAN": -1.79, "HSE06": -1.66, "DD-PBE0": -1.32, "HISS": -1.27, "HSE06, relaxed": -1.64}, "of_which_the_images'_correction_in_r²SCAN_eV": 0.12, "to_add_for_a_free_energy_eV": {"against": "1 bar of F₂ and 0.2 bar of O₂"}}, {"charge": "−1", "starting_structures": "44, of which 33 shared their charge with a band, or had no bond to hold it", "it_is": "a fluoride ion, with two electrons trapped near it", "its_anions": [{"atom": "F", "its_metals_(and_how_many_O_each_has)": "In at 2.16 Å (4 O), In at 2.20 Å (5 O), In at 2.41 Å (4 O)", "Bader_charge_e": -0.8}], "trapped_electrons": {"of_the_highest_filled_level": "In with 3 O has 18% (and gains 0.62 e), In with 4 O has 18% (and gains 0.53 e)", "closest_of_those_metals": "In–In at 2.70 Å, against 3.22 in the perfect film"}, "from_the_chosen_site_Å": 0.88, "film's_change": {"furthest_move": "O by 1.66 Å", "move_over_0.5_Å": "6 O, 2 In and 1 Ga", "bonds_broken": "5 In–O and 2 Ga–O", "bonds_made": "2 In–O and 2 Ga–O"}, "atoms_within_3.5_Å_xyz": "F 0.00 0.00 0.00; In -0.94 0.92 1.71; In 1.93 1.01 0.31; In 0.95 -1.97 -1.01; O -2.38 -0.31 -1.07; O 0.52 2.32 1.27; O 2.17 -0.26 1.91; O 0.58 -0.84 -2.73; In -1.25 0.00 -2.70; O -1.70 -2.46 0.69; O 2.90 -0.49 -1.00; O 1.82 1.96 -1.61; O -2.04 -0.70 2.65; O -0.98 2.06 -2.62", "its_own_atoms'_wavenumbers_cm⁻¹": [354, 323, 182], "trapped_electrons'_Kohn–Sham_level_from_the_conduction_edge_eV": {"r²SCAN": -0.52, "HSE06": -1.14, "DD-PBE0": -1.87, "HISS": -1.75, "HSE06, relaxed": -1.24}, "formation_energy_eV": {"r²SCAN": 1.28, "HSE06": 1.0, "DD-PBE0": 0.65, "HISS": 0.64, "HSE06, relaxed": 0.98}, "of_which_the_images'_correction_in_r²SCAN_eV": 0.06, "to_add_for_a_free_energy_eV": {"against": "1 bar of F₂ and 0.2 bar of O₂"}}], "between_the_charges'_forms_in_r²SCAN_Å": {"+1 and −1": 2.2}, "levels_from_the_conduction_edge_eV": {"(+1/−1)": {"r²SCAN": 1.54, "HSE06": 1.33, "DD-PBE0": 0.99, "HISS": 0.95, "HSE06, relaxed": 1.31}}, "stablest_of_these_charges_at_the_conduction_edge,_before_any_hop": {"r²SCAN": "+1", "HSE06": "+1", "DD-PBE0": "+1", "HISS": "+1", "HSE06, relaxed": "+1"}, "those_methods_agree_on_it": true, "formation_energy_of_this_site's_bare_vacancy,_before_any_settling_elsewhere,_by_charge_eV": {"+2": {"r²SCAN": 3.36, "HSE06": 3.41, "DD-PBE0": 4.11, "HISS": 4.44, "HSE06, relaxed": 3.5}, "0": {"r²SCAN": 3.76, "HSE06": 3.58, "DD-PBE0": 3.63, "HISS": 4.14, "HSE06, relaxed": 3.57}}, "if_it_parts_into_that_vacancy_and_a_distant_ion": {"added_ions_compared_in_this_cell": 2, "formation_energy_of_the_lowest_at_−1_eV": {"r²SCAN": -3.01, "HSE06": -2.89, "DD-PBE0": -3.25, "HISS": -3.52, "HSE06, relaxed": -2.93}, "its_sum_with_the_neutral_vacancy's_eV": {"r²SCAN": 0.74, "HSE06": 0.69, "DD-PBE0": 0.37, "HISS": 0.62, "HSE06, relaxed": 0.64}, "that_sum_over_the_searched_form_at_−1_eV": {"r²SCAN": -0.54, "HSE06": -0.31, "DD-PBE0": -0.28, "HISS": -0.01, "HSE06, relaxed": -0.34}, "level_(+1/−1)_with_that_sum,_from_the_conduction_edge_eV": {"r²SCAN": 1.27, "HSE06": 1.17, "DD-PBE0": 0.85, "HISS": 0.94, "HSE06, relaxed": 1.14}, "note": "The bare vacancy is shallow in r²SCAN, so the band may take its electrons."}, "repeats": [{"method": "Exact exchange with RPA correlation in our DFT code, on r²SCAN's orbitals, with a screening cutoff of 200 eV and at the same k-point and structures. The program warns of so coarse a mesh, but in one InGaZnO₄ cell a 2×2×2 one moved a level and two barriers of vacancies or H by under 0.01 eV (about 1% of a barrier). The gap and the edge are G₀W₀'s, on r²SCAN, with a 2×2×2 mesh and a screening cutoff of 100 eV, and the images' correction is r²SCAN's.", "cell's_gap_eV": 2.75, "level_(+1/−1)_from_the_conduction_edge_eV": 0.99}], "notes": ["At charge +1, this is the form into which it settled while its hops were searched, 0.57 eV under the first search's lowest in r²SCAN. ", "At charge −1, in r²SCAN, the highest filled level lies within 0.55 eV of the conduction edge, so in a larger cell the band may take its electrons.", "At charge +1, it settled outside the places or the bonding that were searched, and the values are for where it went.", "At charge +1, the film doesn't go back once the defect is undone, but in r²SCAN stays 0.21 eV over where it began.", "In r²SCAN, HSE06, DD-PBE0, HISS and relaxed HSE06 it's a shallow donor here, unless the ion can leave its site behind, and this form at −1 is at most metastable."], "note_on_the_runs": "A run of rough relaxations has up to four, with the time of all and the steps of the longest.", "run_times": ["rough r²SCAN relaxations of a search, in our DFT code, 36 runs (180 atoms): 164 to 2,416 s each on 4 vCPUs (AMD EPYC, Intel Xeon).", "relaxations with a learned potential, and not DFT (180 atoms): 8 s on one shared H100.", "r²SCAN relaxation and single point, in our DFT code, 4 runs (180 atoms): 190 to 584 s each on 8 vCPUs (AMD EPYC, Intel Xeon).", "single points in HSE06, DD-PBE0, HISS, with the search for lower states, in our DFT code, 3 runs (180 atoms): 41 to 46 s each on one H100.", "HSE06 relaxation and single point, in our DFT code, 3 runs (180 atoms): 23 to 31 s each on one H100.", "r²SCAN force constants by finite differences, in our DFT code, 4 runs (180 atoms): 193 to 666 s each on 8 vCPUs (AMD EPYC, Intel Xeon).", "the molecule F₂ in each method, with its modes, in our DFT code (2 atoms): 170 s on 8 vCPUs (AMD EPYC).", "the molecule O₂ in each method, in our DFT code (2 atoms): 82 s on one H200.", "single point with r²SCAN, then GW, in our DFT code (180 atoms): 43 s on one H100.", "single point with r²SCAN, then the RPA, in our DFT code, 3 runs (180 atoms): 327 s each on one H100.", "rough r²SCAN relaxations of a search, in our DFT code (180 atoms): 7 s on one H200.", "r²SCAN relaxation and single point, in our DFT code (180 atoms): 15 s on one H200.", "single points in HSE06, DD-PBE0, HISS, with the search for lower states, in our DFT code (180 atoms): 40 s on one H200.", "HSE06 relaxation and single point, in our DFT code (180 atoms): 25 s on one H200.", "single points in r²SCAN, HSE06, DD-PBE0, HISS, with the search for lower states, in our DFT code (180 atoms): 129 s on one H200.", "single points in HSE06, with the search for lower states, in our DFT code (180 atoms): 40 s on one H200."]}